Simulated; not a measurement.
{"film": "NiSi", "face": "NiSi(111)", "precursor": "Ni(CH2CHCH2)Cp", "co_reactants": ["Si3H8"], "abbreviations": {"CpH": "cyclopentadiene, C5H6", "Cp": "cyclopentadienyl, C5H5"}, "about": "A calculated cycle of thermal atomic layer deposition (ALD), in growth on one face of the film itself, so it says nothing of nucleation on another material. Its values are calculated, and use a measurement only where they say so. The precursor and the process may never have been tried, and volatility wasn't calculated. * marks an adsorbed species, (g) a gas and (s) a solid. Formulas show which atoms are joined, and no multiple bonds.", "caveat": "In rev-vdW-DF2's tests of this slab with Cl, CO and an adatom, a finer k-mesh than the energies' moved an energy of adsorption by up to 0.01 eV (0.8%), a wider cell (where the site was the same) by 0.009 eV (0.7%), and more held layers by 0.03 eV (2.3%), where the percentages are of those energies' mean size.", "series": ["Thermal ALD on NiSi(111) with Si3H8, in which the metal's precursor changes", "Thermal ALD on NiSi(111) from Ni(CH2CHCH2)Cp, in which the co-reactant changes", "Thermal ALD from Ni(CH2CHCH2)Cp and Si3H8, in which the film or its face changes"], "conditions": "Ni(CH2CHCH2)Cp at 10 Pa for 2 s, then Si3H8 at 100 Pa for 10 s, each followed by 5 s in vacuum.", "method": {"slab": "The slab was cut from the crystal at rev-vdW-DF2's lattice (a = 5.156, b = 3.364, c = 5.600 Å), and is 8.2 Å thick, with its lowest 57% of atoms held and Ni and Si outermost. In rev-vdW-DF2 it had the lowest surface energy, by only 1 to 3%, of 39 endings of 9 low-index faces that aren't polar, each in its smallest cell, at chemical potentials midway between those of the film's equilibria with its two neighbouring solids.", "dft": "Plane-wave PAW DFT in our DFT code. Each adsorbed fragment and each step was calculated alone on a slab about 11 to 14 Å wide. Learned potentials proposed poses and paths, and rev-vdW-DF2 gave the structures and the adsorbates' harmonic vibrations. r²SCAN+rVV10, optB88-vdW and RPBE are single points on those. optB88-vdW is close kin to rev-vdW-DF2, so their agreement shows little. RPBE has no dispersion, and can leave a molecule unbound on those structures, which acts as a false barrier to its landing, so its kinetics means little for bulky precursors.", "network": "The steps were listed by rule: the loss of each ligand, the scissions of small fragments, chosen transfers of H and of ligands, and the ways to volatile products. A step outside that list may be faster. A metal complex or silane that any of our cycles doses is taken only in the pose in which it lands, even where a step makes it on the face. Some have a form that is lower by 0.2 to about 2 eV, so such a step can be far too slow. A larger ligand breaks down only by the one or two routes that a rough search with the learned potential PET-MAD found easiest, and takes H in one order. That choice matters: for one Ru precursor, adding other cycles' carbon fragments cut the growth 7 to 600 times, and the precursor's own deposition thousands of times.", "rates": "Harmonic transition-state theory, on the adsorbates' own modes less a saddle's lowest, with those under 50 cm⁻¹ raised to that, and ideal gases with their full entropy. There's no tunnelling, and equivalent paths count once. Diffusion and a molecule's landing in its adsorbed state are assumed to have no barrier. An atom joins or leaves a solid, with no barrier, as a bare adatom. On a flat face a lone one usually lies well above the solid, so the last ligand may leave more easily at a real step or island. A metal atom can also do so with one of the face's O, as at a kink, and in a further run with one halogen. Either can give etching, which may or may not be real. Where DFT's layers of a compound film's own elements, or of Al or Zn, gather into islands, atoms also pass straight between those and the solids, which can speed etching as well as growth, though a step's values are a lone adatom's. Other atoms first have to leave theirs.", "simulation": "Our own mean-field rate equations, with 15 sites a nm² and nothing fitted to measurements, ran from the clean face for up to 100 cycles. Residues can go on building up for thousands, so even a growth that isn't marked as still changing may later fall, or stop. By-products never return, one with a metal, Si or B but no C or H leaves no faster than its vapour pressure in that functional allows (where it isn't also a reactant, and the calculated solids and 100 Pa of O2 can make it up; RPBE's is often many powers of ten above the others', and can give false etching), and the face keeps its structure. In a cycle, residues stay on top and block the face, and a solid that their chemical potentials favour is only noted. The precursor was also run by itself, on the steps that all its cycles on this face share, and once more with its metal's carbides, nitrides, oxides and phosphides free to grow and one atomic layer of the film within reach. Any carbon of its own can also become graphite, with no barrier, in a third such run, and in no other. In those three its own O, and its N except on a nitride, are crowded as its other fragments are. No other solid has a surface of its own, so the model can miss the growth of an oxide that ends a real window. The cycles ended sooner only where they repeated exactly, or were very slow to integrate. Any others are marked as still changing if their deposit varied by over 5% plus 0.005 atoms a nm² in the last 30, unless they swing. A swing's mean can depend on the time steps. The metal and each calculated compound of the film's two elements can grow, with no barrier to nucleation or to mixing, though a bare metal atom reaches a compound only through its pure solid, and one atomic layer of the earlier film can react in each cycle, or in the whole of a reactant's run by itself. Many windows rest on that depth. Si or B that nothing takes up stays adsorbed, so its dose limits itself by assumption. Bare foreign adatoms that are under 1e-20 a site name no solid, unless the face also holds islands of them, or bare carbon chains.", "crowding": "A fragment's binding weakens as in DFT's layers of it, or of one with the same two or more atoms other than H, and steeply beyond the densest, which a small cell can make too sharp for a large ligand. Any other, and NH3, is raised by the layer's spreading pressure times its van der Waals footprint, and if it's volatile by at most its binding. Any attraction in DFT's layers is left out, unless single atoms gather into islands. A gas with a calculated vapour pressure counts as volatile above 1e-4 Pa, a sharp switch that can itself start or stop the growth. Only this cycle's own layers lend their curves, so another cycle on this face may crowd the same fragment differently. A molecule that may lie on top of the layer takes almost no room, so one that evaporates slowly can pile up past a layer. A metal complex's saddle is raised as its reactants are, and any other by the mean of its two sides. There are no hydrogen bonds between unlike species, so NH3 and H2O are hindered too much. In 5678 of our rev-vdW-DF2 calculations of a fragment or a saddle in a layer of another, made after this rule was chosen, the mean rise was 0.52 eV, and 0.80 eV by this rule, whose mean error was 0.50 eV (77% of the rises' mean size). 40% of those layers were of O, CO, Cl or F, and 75% on pure metals. A full layer can jam, since a step's products need their whole size in it, which can give a false lack of growth. Growth can be very sensitive to those sizes: making one residue 7% smaller cut one cycle's a hundredfold, and giving fragments that differ only in H their own sizes, in place of one, moved some onsets by over 200 K, in several functionals alike. The model also assumes that H crowds only H, that bare metal atoms crowd only each other, that a co-reactant's own O, N, halogen, Si, B, Al or Zn species crowd only each other (but for O beside a halide or oxide precursor), and that all the rest crowd each other. In DFT's layers those groups do crowd each other. The assumption stands in for a real layer's defects and for reactions on top of it, so the groups' amounts can add up to more than a real face holds. One further run has a single group. Where a layer was calculated in two cells, and its lone fragment binds more strongly in the wider one than in the narrower, that gain is left out, as is any smaller repulsion."}, "checks_against_measurements": ["This model missed our pass mark against published processes (70% of each outcome right, and temperatures within 50 K, better than guessing their median and 75% in order). So did an earlier version, whose cases guided its changes. It ran at its own doses, on flat faces, and is fitted to no case, but wasn't built blind to any. Growth counted, self-limited or not, at any temperature that the paper tried, unless one foreign solid stayed favoured. The figures are rev-vdW-DF2's. Its new cases are too few for a pass. Of 6 processes that grew the metal, it grew it in 3, but all of those are just old cases with one more dose. In 6 that grew an oxide or a nitride, it grew no metal, but nothing else either. For 7 precursors, its temperatures of decomposition were a mean 219 K from the published ones (42% of the absolute temperature; +162 K with its sign), or 120 K (23%; +40 K) if their carbon can become graphite, against 85 K for guessing their median. Many of the published ones are only upper bounds, and one is disputed. On the old cases, which are no test of the changes, it grew the metal in 19 of the 24 that did (RPBE in 4, and rev-vdW-DF2 in 2 if every adsorbate crowds every other), and wrongly in 3 of the 11 that didn't. It was off by 78 K (16%; +58 K) in 18 lowest reported temperatures of growth, against 47 K for guessing, and by 267 K (50%; +255 K) in 8 of decomposition, or 126 K (24%; +37 K) with graphite, against 86 K. Temperatures outside 50 to 650 °C count as those ends, and without graphite 9 of the 15 precursors didn't decompose below 650 °C. Most of the processes that grew the metal burn the ligands of Ru, Rh or Ir, and none confirms the model's growth from a chloride, or of a silicide or an aluminide.", "Against the tabulated enthalpies of 26 whole reactions of 12 precursors (halides, carbonyls and RuO₄), for each molecule of precursor, the mean absolute error was 1.57 eV (47% of the mean size) in rev-vdW-DF2, 1.59 (47%) in r²SCAN+rVV10, 1.94 (57%) in optB88-vdW and 1.76 (52%) in RPBE. Every one was too far uphill in every method, so the methods' spread doesn't show this error. VASP repeated three of them in all but RPBE, and was a further 0.05 to 0.36 eV uphill (2% to 13% of the error). In rev-vdW-DF2, 93 differences between them of over 0.3 eV (5.1 on average) were 15% off, and 95% had the right sign. So rev-vdW-DF2 missed our pass mark (0.5 eV and 15%). For 3 that burn two precursors' ligands, the mean absolute error was 5.53 eV (8.9% of the mean size) in rev-vdW-DF2, 4.46 (7.1%) in r²SCAN+rVV10, 5.67 (9.1%) in optB88-vdW and 4.88 (7.8%) in RPBE. So rev-vdW-DF2 missed our pass mark (the same).", "Against 15 barriers of small molecules on Ru, Rh, Ir and NiAl, derived from measurements (three are those of functionals that match molecular beams, one of them RPBE), the mean absolute error was 0.41 eV (46% of the mean size) in rev-vdW-DF2, 0.50 (55%) in r²SCAN+rVV10, 0.35 (39%) in optB88-vdW and 0.16 (18%) in RPBE. On average rev-vdW-DF2 put the 7 from the gas 0.56 eV (77%) too low, the 5 splittings on the surface 0.29 eV (31%) too low and the 3 recombinations 0.28 eV (22%) too high. In rev-vdW-DF2, 29 differences between them of over 0.2 eV (0.87 on average) were 58% off, and 86% had the right sign. So rev-vdW-DF2 missed our pass mark (0.2 eV and 25%, with differences under 50% off and 85% right in sign). RPBE met it. Trends between faces are barely tested. No measured case had a halogen, a precursor or a large ligand, or was on Mo or a silicide.", "Against 9 binding energies of H, O and small molecules on Ru, Rh and Ir, derived from measurements, the mean absolute error was 0.33 eV (29% of the mean size) in rev-vdW-DF2, 0.49 (43%) in r²SCAN+rVV10, 0.33 (29%) in optB88-vdW and 0.29 (25%) in RPBE. In rev-vdW-DF2, all of them were too strong. RPBE's error is mostly that of NH₃ and two alkanes, which it binds too weakly or not at all. In rev-vdW-DF2, 7 differences between them of over 0.2 eV (0.61 on average) were 25% off, and 100% had the right sign. So rev-vdW-DF2 missed our pass mark (0.2 eV and 25%, with differences under 50% off and 85% right in sign). Trends between faces are barely tested. No measured case had a halogen, a precursor or a large ligand, or was on Mo or a compound."], "this_network": {"fragments": 61, "steps": {"with a saddle": 85, "with no saddle on their lowest proposed path": 2, "with an estimated top": 2}, "layers": 13}, "how_steps_are_given": "Each functional's list is the reaction energy and the barrier (electronic, in eV), and log10 of the rate constant per second at 200, 300 and 400 °C. All are for the bare face, and count from reactants that lie apart, so crowding changes them. A rate is the constant times each reactant's coverage, and a landing's is for one site at its dose's pressure. The bonds and the prefactor are rev-vdW-DF2's, and the prefactor goes with the electronic barrier at 300 °C. The lists of fastest steps rank only scissions, chosen transfers and desorption, and not additions or most other reverse steps, which may be faster.", "cycle": {"simulation": "rev-vdW-DF2's at 400 °C", "outcome": "no growth of NiSi, with solid C favoured", "route": "A closed route for one unit of film, which doesn't run at any useful rate. It's pieced together from the commonest steps in any of that simulation's cycles, with a preference for taking up a co-reactant and for ordinary by-products. It builds more of a large ligand than it takes up, by running that ligand's breakdown backwards. That is unlikely to be real, as the listed steps can make few other large molecules.", "net": {"reaction": "Ni(CH2CHCH2)Cp(g) + 1/3 Si3H8(g) → NiSi(s) + 8/5 CpH(g) + 23/15 H2(g)", "electronic energy, and free energy at 200, 300 and 400 °C with each gas at 1 bar, in eV": {"rev-vdW-DF2": [-1.47, -2.53, -2.73, -2.92], "r²SCAN+rVV10": [-1.3, -2.36, -2.55, -2.75], "optB88-vdW": [-1.34, -2.4, -2.6, -2.79], "RPBE": [-1.23, -2.29, -2.49, -2.68]}, "agreement": "The functionals agree on the sign at 300 °C, where they differ by up to 0.24 eV, or 9% of its mean size.", "by_other_methods": {"about": "Enthalpy at 298 K, partly from measurement. The gases and the solid's free atoms are in each method, in Gaussians, with rev-vdW-DF2's vibrations. The atoms condense by their elements' measured enthalpies of sublimation (CRC Handbook, 2000), and a compound forms from its elements in rev-vdW-DF2. It has no spin–orbit coupling, whose lowering of a heavy atom would put deposition further downhill. No rate or simulation uses it. Against the tabulated enthalpies of 12 reductions of gaseous halides and oxides by H₂, the mean absolute error was 0.46 eV (20% of the mean size) in ωB97M-V, 0.55 (23%) in ωB97M(2) and 0.35 (15%) in CCSD(T). So ωB97M-V missed our pass mark (0.5 eV and 15%). On the 26 reactions by which the slabs' methods were checked, the mean absolute error was 0.72 eV (21% of the mean size) in ωB97M-V, 0.85 (25%) in ωB97M(2) and 0.32 (9.4%) in CCSD(T). On the 3 that burn ligands, the mean absolute error was 1.68 eV (2.7% of the mean size) in ωB97M-V, 1.68 (2.7%) in ωB97M(2) and 0.32 (2.1%) in CCSD(T) (on the 1 that gave a value). No scored case had Rh or Ir. The double hybrid ωB97M(2) can break down on Ni and Co complexes: it gives 4.0 eV for Ni(CO)4 → Ni + 4 CO, over twice CCSD(T)'s 1.9. No scored case had Co.", "enthalpy_at_25_°C_eV": {"CCSD(T)": -1.22, "ωB97M-V": -2.17, "ωB97M(2)": -0.22}}}, "doses": [{"dose": "Ni(CH2CHCH2)Cp", "sum": "Ni(CH2CHCH2)Cp(g) + Si* → NiSi(s) + 8/5 CpH(g) + 1/5 H2(g)", "steps": [{"step": "Ni(CH2CHCH2)Cp(g) → Ni(CH2CHCH2)(Cp)*", "rev-vdW-DF2": [-1.93, 0.0, 3.8, 3.8, 3.7], "r²SCAN+rVV10": [-2.15, 0.0, 3.8, 3.8, 3.7], "optB88-vdW": [-2.04, 0.0, 3.8, 3.8, 3.7], "RPBE": [-0.57, 0.0, 3.7, 2.8, 2.3]}, {"step": "Ni(CH2CHCH2)(Cp)* → Ni(Cp)* + CH2CHCH2*", "rev-vdW-DF2": [-2.65, 0.48, 8.7, 9.6, 10.2], "r²SCAN+rVV10": [-2.92, 0.49, 8.6, 9.5, 10.2], "optB88-vdW": [-2.53, 0.48, 8.7, 9.6, 10.2], "RPBE": [-2.44, 0.43, 9.2, 10.0, 10.6], "bonds_at_the_saddle": "Ni–C 2.86 Å", "log10_prefactor": 13.9}, {"step": "Ni(Cp)* → Ni* + (Cp)*", "rev-vdW-DF2": [-0.29, 1.06, 1.6, 3.6, 4.9], "r²SCAN+rVV10": [-0.38, 1.1, 1.3, 3.3, 4.7], "optB88-vdW": [-0.23, 1.04, 1.9, 3.8, 5.2], "RPBE": [-0.02, 1.24, -0.3, 2.0, 3.6], "bonds_at_the_saddle": "Ni–C 2.95 Å", "log10_prefactor": 12.9}, {"step": "CH2CHCH2* → CH2CHCH* + H*", "rev-vdW-DF2": [0.37, 1.31, 1.2, 3.3, 4.8], "r²SCAN+rVV10": [0.28, 1.34, 0.8, 3.0, 4.6], "optB88-vdW": [0.37, 1.38, 0.4, 2.6, 4.2], "RPBE": [0.34, 1.39, 0.3, 2.6, 4.2], "bonds_at_the_saddle": "C–H 1.76 Å", "log10_prefactor": 14.8}, {"step": "CH2CHCH* → CHCHCH* + H*", "rev-vdW-DF2": [-0.31, 0.84, 5.8, 7.1, 8.0], "r²SCAN+rVV10": [-0.37, 0.89, 5.2, 6.6, 7.6], "optB88-vdW": [-0.37, 0.87, 5.4, 6.8, 7.7], "RPBE": [-0.31, 0.9, 5.1, 6.5, 7.5], "bonds_at_the_saddle": "C–H 1.58 Å", "log10_prefactor": 14.4}, {"step": "CHCHCH* → C2H2* + CH*", "times": "2/5", "rev-vdW-DF2": [0.18, 1.6, -3.5, -0.6, 1.4], "r²SCAN+rVV10": [0.06, 1.6, -3.4, -0.6, 1.4], "optB88-vdW": [0.27, 1.67, -4.2, -1.2, 0.9], "RPBE": [0.25, 1.78, -5.3, -2.2, 0.1], "bonds_at_the_saddle": "C–C 2.24 Å", "log10_prefactor": 13.5}, {"step": "2 CH* → C2H2*", "times": "1/5", "rev-vdW-DF2": [-0.19, 1.48, -3.1, -0.3, 1.6], "r²SCAN+rVV10": [-0.15, 1.59, -4.2, -1.2, 0.9], "optB88-vdW": [-0.2, 1.5, -3.3, -0.5, 1.5], "RPBE": [-0.3, 1.45, -2.7, 0.0, 1.9], "bonds_at_the_saddle": "C–C 2.11 Å", "log10_prefactor": 12.7}, {"step": "CHCHCH* + C2H2* → CHCHCHCHCH*", "times": "3/5", "rev-vdW-DF2": [0.59, 1.48, -2.8, -0.1, 1.8], "r²SCAN+rVV10": [0.75, 1.67, -4.8, -1.7, 0.4], "optB88-vdW": [0.62, 1.49, -2.9, -0.2, 1.8], "RPBE": [0.76, 1.67, -4.8, -1.7, 0.4], "bonds_at_the_saddle": "C–C 2.11 Å", "log10_prefactor": 12.9}, {"step": "CHCHCHCHCH* → (Cp)*", "times": "3/5", "rev-vdW-DF2": [-0.45, 1.17, 0.9, 3.0, 4.5], "r²SCAN+rVV10": [-0.36, 1.28, -0.3, 2.0, 3.7], "optB88-vdW": [-0.39, 1.25, 0.0, 2.3, 3.9], "RPBE": [-0.47, 1.2, 0.5, 2.7, 4.3], "bonds_at_the_saddle": "C–C 2.28 Å", "log10_prefactor": 13.3}, {"step": "(Cp)* + H* → CpH*", "times": "8/5", "rev-vdW-DF2": [0.35, 1.22, 0.4, 2.6, 4.1], "r²SCAN+rVV10": [0.45, 1.38, -1.3, 1.2, 3.0], "optB88-vdW": [0.37, 1.24, 0.2, 2.4, 4.0], "RPBE": [0.32, 1.19, 0.7, 2.9, 4.4], "bonds_at_the_saddle": "C–H 1.46 Å", "log10_prefactor": 13.3}, {"step": "CpH* → CpH(g)", "times": "8/5", "rev-vdW-DF2": [1.98, 1.98, -1.5, 2.1, 4.6], "r²SCAN+rVV10": [2.3, 2.3, -4.9, -0.7, 2.2], "optB88-vdW": [1.89, 1.89, -0.5, 2.9, 5.2], "RPBE": [0.78, 0.78, 11.3, 12.7, 13.1], "log10_prefactor": 19.5}, {"step": "2 H* → H2*", "times": "1/5", "rev-vdW-DF2": [1.15, 1.33, -0.4, 2.0, 3.7], "r²SCAN+rVV10": [1.43, 1.52, -2.3, 0.4, 2.3], "optB88-vdW": [1.15, 1.39, -1.0, 1.5, 3.2], "RPBE": [1.08, 1.35, -0.6, 1.8, 3.5], "bonds_at_the_saddle": "H–H 0.88 Å", "log10_prefactor": 13.7}, {"step": "H2* → H2(g)", "times": "1/5", "rev-vdW-DF2": [0.07, 0.07, 10.9, 10.9, 10.8], "r²SCAN+rVV10": [0.06, 0.06, 11.0, 11.0, 10.9], "optB88-vdW": [0.08, 0.08, 10.7, 10.7, 10.7], "RPBE": [-0.02, 0.0, 11.8, 11.6, 11.4], "log10_prefactor": 11.5}, {"step": "Ni* → Ni(s)", "reaction_energy_eV": {"rev-vdW-DF2": 0.51, "r²SCAN+rVV10": 0.51, "optB88-vdW": 0.49, "RPBE": 0.59}}, {"step": "Ni(s) + Si* → NiSi(s)", "reaction_energy_eV": {"rev-vdW-DF2": -0.52, "r²SCAN+rVV10": -0.36, "optB88-vdW": -0.51, "RPBE": -0.45}}]}, {"dose": "Si3H8", "sum": "1/3 Si3H8(g) → 4/3 H2(g) + Si*", "steps": [{"step": "Si3H8(g) → Si3H8*", "times": "1/3", "rev-vdW-DF2": [-0.6, 0.0, 4.9, 4.9, 4.8], "r²SCAN+rVV10": [-0.63, 0.0, 4.9, 4.9, 4.8], "optB88-vdW": [-0.67, 0.0, 4.9, 4.9, 4.8], "RPBE": [0.28, 0.28, -2.0, -1.3, -0.8]}, {"step": "Si3H8* → SiH3SiHSiH3* + H*", "times": "1/3", "note": "Its lowest proposed path had no saddle. Any further barrier is the height of a pose on that path over the lowest one.", "rev-vdW-DF2": [-1.34, 0.0, 13.0, 13.1, 13.1], "r²SCAN+rVV10": [-1.53, 0.0, 13.0, 13.1, 13.1], "optB88-vdW": [-1.34, 0.0, 13.0, 13.1, 13.1], "RPBE": [-1.32, 0.0, 13.0, 13.1, 13.1], "log10_prefactor": 13.1}, {"step": "SiH3SiHSiH3* → SiH3SiH* + SiH3*", "times": "1/3", "rev-vdW-DF2": [-0.57, 0.48, 7.6, 8.5, 9.1], "r²SCAN+rVV10": [-0.66, 0.5, 7.4, 8.3, 9.0], "optB88-vdW": [-0.52, 0.57, 6.6, 7.7, 8.4], "RPBE": [-0.53, 0.72, 5.1, 6.4, 7.3], "bonds_at_the_saddle": "Si–Si 3.07 Å", "log10_prefactor": 12.7}, {"step": "SiH3SiH* → SiH3* + SiH*", "times": "1/3", "rev-vdW-DF2": [-1.04, 0.27, 9.8, 10.2, 10.6], "r²SCAN+rVV10": [-1.26, 0.15, 11.1, 11.3, 11.5], "optB88-vdW": [-0.92, 0.38, 8.6, 9.3, 9.7], "RPBE": [-0.97, 0.39, 8.5, 9.2, 9.7], "bonds_at_the_saddle": "Si–Si 2.51 Å", "log10_prefactor": 12.6}, {"step": "SiH3* → SiH2* + H*", "times": "2/3", "rev-vdW-DF2": [-0.44, 0.41, 8.4, 9.1, 9.5], "r²SCAN+rVV10": [-0.56, 0.31, 9.4, 9.9, 10.3], "optB88-vdW": [-0.39, 0.54, 7.0, 7.9, 8.6], "RPBE": [-0.4, 0.5, 7.4, 8.2, 8.8], "bonds_at_the_saddle": "Si–H 2.18 Å", "log10_prefactor": 12.6}, {"step": "SiH2* → SiH* + H*", "times": "2/3", "rev-vdW-DF2": [-0.92, 0.3, 9.6, 10.0, 10.4], "r²SCAN+rVV10": [-1.16, 0.25, 10.1, 10.5, 10.8], "optB88-vdW": [-0.81, 0.41, 8.3, 9.0, 9.5], "RPBE": [-0.87, 0.34, 9.1, 9.6, 10.0], "bonds_at_the_saddle": "Si–H 1.81 Å", "log10_prefactor": 12.7}, {"step": "SiH* → Si* + H*", "rev-vdW-DF2": [-0.28, 0.56, 7.5, 8.5, 9.2], "r²SCAN+rVV10": [-0.32, 0.56, 7.5, 8.5, 9.2], "optB88-vdW": [-0.27, 0.62, 6.9, 8.0, 8.8], "RPBE": [-0.26, 0.6, 7.1, 8.2, 8.9], "bonds_at_the_saddle": "Si–H 2.02 Å", "log10_prefactor": 13.5}, {"step": "2 H* → H2*", "times": "4/3", "values": "as above"}, {"step": "H2* → H2(g)", "times": "4/3", "values": "as above"}]}]}, "competing_reactions": {"fastest_steps_of_each_reactant_and_ligand": {"Ni(CH2CHCH2)(Cp)*": [{"step": "Ni(CH2CHCH2)(Cp)* → Ni(CH2CHCH2)* + (Cp)*", "note": "Its top is the highest of several saddles.", "rev-vdW-DF2": [-2.33, 0.38, 9.3, 10.0, 10.4], "r²SCAN+rVV10": [-2.57, 0.4, 9.1, 9.8, 10.3], "optB88-vdW": [-2.19, 0.41, 9.0, 9.7, 10.2], "RPBE": [-1.96, 0.43, 8.7, 9.5, 10.1], "bonds_at_the_saddle": "Ni–C 2.12 Å", "log10_prefactor": 13.3}, {"step": "Ni(CH2CHCH2)(Cp)* → Ni(Cp)* + CH2CHCH2*", "values": "as above"}, {"step": "Ni(CH2CHCH2)(Cp)* → Ni(cyclo[CCHCHCHCH])(CH2CHCH2)* + H*", "note": "Its top is the highest of several saddles.", "rev-vdW-DF2": [-1.34, 3.3, 5.0, 6.2], "r²SCAN+rVV10": [-1.47, 2.2, 4.1, 5.4], "optB88-vdW": [-1.35, 1.17, 2.2, 4.1, 5.4], "RPBE": [-1.29, 1.25, 1.3, 3.4, 4.8], "bonds_at_the_saddle": "C–H 1.36 Å", "log10_prefactor": 14.4}, {"step": "Ni(CH2CHCH2)(Cp)* → Ni(CH2CHCH2)Cp(g)", "rev-vdW-DF2": [1.93, 1.93, -1.3, 2.1, 4.5], "r²SCAN+rVV10": [2.15, 2.15, -3.7, 0.1, 2.8], "optB88-vdW": [2.04, 2.04, -2.5, 1.1, 3.6], "RPBE": [0.57, 0.57, 13.0, 13.1, 13.1], "log10_prefactor": 19.0}], "Si3H8*": [{"step": "Si3H8* → SiH3SiHSiH3* + H*", "values": "as above"}, {"step": "Si3H8* → SiH3SiH2SiH2* + H*", "rev-vdW-DF2": [-1.22, 0.0, 12.4, 12.3, 12.2], "r²SCAN+rVV10": [-1.47, 0.0, 13.0, 13.1, 13.1], "optB88-vdW": [-1.14, 0.15, 10.6, 10.8, 10.9], "RPBE": [-1.12, 0.1, 11.1, 11.2, 11.3], "bonds_at_the_saddle": "Si–H 1.88 Å", "log10_prefactor": 12.3}, {"step": "Si3H8* → Si3H8(g)", "rev-vdW-DF2": [0.6, 0.6, 10.6, 11.6, 12.2], "r²SCAN+rVV10": [0.63, 0.63, 10.2, 11.3, 12.0], "optB88-vdW": [0.67, 0.67, 9.8, 10.9, 11.7], "RPBE": [-0.28, 0.0, 13.0, 13.1, 13.1], "log10_prefactor": 16.8}], "CH2CHCH2*": [{"step": "CH2CHCH2* → CH2CHCH* + H*", "values": "as above"}], "(Cp)*": [{"step": "(Cp)* → cyclo[CCHCHCHCH]* + H*", "rev-vdW-DF2": [0.35, 1.64, -2.6, 0.2, 2.2], "r²SCAN+rVV10": [0.31, 1.68, -3.1, -0.1, 1.9], "optB88-vdW": [0.28, 1.65, -2.8, 0.1, 2.1], "RPBE": [0.14, 1.78, -4.1, -1.0, 1.1], "bonds_at_the_saddle": "C–H 1.87 Å", "log10_prefactor": 14.6}, {"step": "(Cp)* → CHCHCHCHCH*", "rev-vdW-DF2": [0.45, 1.62, -3.4, -0.5, 1.6], "r²SCAN+rVV10": [0.36, 1.63, -3.6, -0.6, 1.5], "optB88-vdW": [0.39, 1.65, -3.7, -0.7, 1.4], "RPBE": [0.47, 1.68, -4.0, -1.0, 1.1], "bonds_at_the_saddle": "C–C 2.28 Å", "log10_prefactor": 13.8}]}, "the_precursor_alone": {"about": "One dose and purge of the precursor on the clean face at 400 °C, in rev-vdW-DF2's simulation.", "gases_given_off_less_taken_up_per_nm2": {"H2(g)": 6.4, "Ni(CH2CHCH2)Cp(g)": -5.2, "CpH(g)": 3.0, "C2H2(g)": 0.67, "CH3CHCH2(g)": 0.0056}, "left_on_each_nm2": {"Ni*": 2.6, "cyclo[CCCHCHCH]*": 2.6, "cyclo[CH(Si)CHCHCHCH]*": 2.5}, "one_of_its_routes": "Ni(CH2CHCH2)Cp(g) → Ni* + 8/5 CpH(g) + 1/5 H2(g)", "steps": [{"step": "Ni(CH2CHCH2)Cp(g) → Ni(CH2CHCH2)(Cp)*", "values": "as above"}, {"step": "Ni(CH2CHCH2)(Cp)* → Ni(CH2CHCH2)* + (Cp)*", "values": "as above"}, {"step": "Ni(CH2CHCH2)* → Ni* + CH2CHCH2*", "rev-vdW-DF2": [-0.61, 0.9, 2.8, 4.4, 5.6], "r²SCAN+rVV10": [-0.73, 0.92, 2.5, 4.3, 5.5], "optB88-vdW": [-0.56, 0.96, 2.1, 3.9, 5.2], "RPBE": [-0.5, 1.05, 1.2, 3.1, 4.5], "bonds_at_the_saddle": "Ni–C 3.09 Å", "log10_prefactor": 12.3}, {"step": "CH2CHCH2* → CH2CHCH* + H*", "values": "as above"}, {"step": "CH2CHCH* → CHCHCH* + H*", "values": "as above"}, {"step": "CHCHCH* → C2H2* + CH*", "times": "2/5", "values": "as above"}, {"step": "2 CH* → C2H2*", "times": "1/5", "values": "as above"}, {"step": "CHCHCH* + C2H2* → CHCHCHCHCH*", "times": "3/5", "values": "as above"}, {"step": "CHCHCHCHCH* → (Cp)*", "times": "3/5", "values": "as above"}, {"step": "(Cp)* + H* → CpH*", "times": "8/5", "values": "as above"}, {"step": "CpH* → CpH(g)", "times": "8/5", "values": "as above"}, {"step": "2 H* → H2*", "times": "1/5", "values": "as above"}, {"step": "H2* → H2(g)", "times": "1/5", "values": "as above"}]}, "by_thermodynamics": {"about": "Each reactant's most favourable overall reaction by itself or with the film, whatever its rate, among the calculated solids and this network's gases, by rev-vdW-DF2's free energy at 300 °C.", "Ni(CH2CHCH2)Cp": {"reaction": "17 NiSi(s) + Ni(CH2CHCH2)Cp(g) → 9 Ni2Si(s) + 8 SiC(s) + 5 H2(g)", "electronic energy, and free energy at 200, 300 and 400 °C with each gas at 1 bar, in eV": {"rev-vdW-DF2": [-3.74, -6.49, -6.87, -7.23], "r²SCAN+rVV10": [-4.73, -7.48, -7.86, -8.22], "optB88-vdW": [-4.34, -7.09, -7.47, -7.83], "RPBE": [-1.29, -4.03, -4.41, -4.77]}, "agreement": "The functionals agree on the sign at 300 °C, where they differ by up to 3.45 eV, or 52% of its mean size."}, "Si3H8": {"reaction": "3 NiSi(s) + Si3H8(g) → 3 NiSi2(s) + 4 H2(g)", "electronic energy, and free energy at 200, 300 and 400 °C with each gas at 1 bar, in eV": {"rev-vdW-DF2": [-0.84, -2.31, -2.58, -2.85], "r²SCAN+rVV10": [-1.04, -2.51, -2.78, -3.06], "optB88-vdW": [-0.44, -1.91, -2.18, -2.46], "RPBE": [-0.26, -1.73, -2.0, -2.28]}, "agreement": "The functionals agree on the sign at 300 °C, where they differ by up to 0.78 eV, or 33% of its mean size."}}, "decomposition_in_the_gas": {"method": "Single points in Gaussian bases in our DFT code, on PBE0-D3(BJ) structures, for the single steps that a search with the learned potential OrbMol-v2 found likeliest. Saddles have transition-state theory's rates, and bonds that break without one a ceiling, from rejoining at every collision. The rates are for 10 Pa of the vapour in 100 Pa of N2, and are forward ones alone, so less is lost where the products rejoin. Surfaces, chains and routes of several steps aren't counted, and can be far faster. Against 5 measured rates of silanes' and aluminium alkyls' eliminations at high pressure, the rates were off by a mean factor of 18.1 in ωB97M-V, 19.8 in PBE0-D3(BJ) and 86.0 in r²SCAN-D4. As free-energy barriers, in ωB97M-V, 8 differences between them of over 0.2 eV (0.68 on average) were 29% off, and 100% had the right sign. So ωB97M-V missed our pass mark (tenfold, with differences under 50% off and 85% right in sign). No transition metal's rate was checked, nor the slowing at low pressure. These rates aren't in the simulation.", "Ni(CH2CHCH2)Cp": {"fastest_at_400_°C": "Ni(CH2CHCH2)Cp → NiHCp + CH2CCH2", "doubts": ["Some of these results are doubtful; see the notes after them."], "log10 of a ceiling on the calculated channels' forward rate per second at 200, 300 and 400 °C": {"ωB97M-V": [-7.3, -2.6, 0.7], "PBE0-D3(BJ)": [-8.6, -3.6, -0.2], "r²SCAN-D4": [-12.4, -6.8, -2.9], "ωB97M(2)": [-23.1, -15.6, -10.4], "CCSD(T)": [-15.0, -8.9, -4.7]}, "notes_on_the_results": {"doubts": ["The fastest channel, Ni(CH2CHCH2)Cp → NiHCp + CH2CCH2, needs a change of spin, so its real rate may be lower by many powers of ten.", "ωB97M-V's energy of Ni(CH2CHCH2)Cp → NiHCp + CH2CCH2 is 70 kJ/mol below CCSD(T)'s 337 (both electronic), so the main value is unsure.", "The energy of Ni(CH2CHCH2)Cp → NiHCp + CH2CCH2 by ωB97M(2) lies 97 kJ/mol outside the other functionals' 267 to 313 (all electronic). Either side may be wrong."]}}, "Si3H8": {"fastest_at_400_°C": "Si3H8 → SiH3SiH + SiH4", "log10 of a ceiling on the calculated channels' forward rate per second at 200, 300 and 400 °C": {"ωB97M-V": [-6.4, -2.3, 0.6], "PBE0-D3(BJ)": [-8.8, -4.2, -1.2], "r²SCAN-D4": [-8.9, -4.2, -1.1], "ωB97M(2)": [-6.9, -2.7, 0.2], "CCSD(T)": [-7.0, -2.7, 0.2]}}}}, "simulated_growth": {"about": "Simulated every 25 °C. Growth is the metal's atoms a nm² in the last cycle, and counts from 0.15. It's unlimited, as in chemical vapour deposition, if it's over 30 or if a dose of the precursor by itself still deposits over a quarter as much after 200 to 1,900 s of it, on the shared steps, which lack any traps or routes that this cycle's add. That deposit may then still be changing, by tenfold or more. What one reactant deposits otherwise is named at about that share, and etching is a net loss of the metal. Such rates assume an endless supply of gas. Self-limited growth needn't be saturated, since the cycle may clear the residues that stop a reactant by itself. A window is where growth is self-limited, the metal's share of the deposit is within 9 at.% of the film's, the precursor doesn't go on depositing with its residues, and no foreign solid is named. One is named only if it's favoured at the end of every dose (in unlimited growth, of the precursor's), among the elements and the incomplete set of compounds, nearly all binary, that were calculated. The face also has to hold over one atom a nm² of each of its foreign elements, even if only in whole ligands, so a solid may be favoured within a window too. Of several, the one that gains most for each of its atoms is named, though another may be more stable. Where the cycles swing, and no solid passes that test in all of them, one that passes it in over half of them is named. All four functionals put every checked deposition from a halide, a carbonyl or RuO4 too far uphill, by about half of its enthalpy's mean size, so a lack of growth, or etching, may be false even where they agree.", "doubt": "The precursor's carbon has no sink in the model's main runs, so any that stays shuts the face, and limits the growth by assumption. A lack of deposition by the precursor alone, or a window's upper end, is therefore no sign that it's stable. In the other limit, if its carbon can also become graphite with no barrier, which may be too easy, the precursor alone still stops up to 650 °C in rev-vdW-DF2. Other residues, or fragments that don't reach bare C, can still shut the face, so that is no sign of stability either.", "rev-vdW-DF2": {"outcomes": {"50 °C": "no growth of NiSi", "75 to 650 °C": "no growth of NiSi, with solid C favoured"}, "°C": [100, 150, 200, 250, 300, 350, 400], "Ni in a cycle": [0, 0, 0.01, 0.072, 0.0073, 0.0098, 0], "Si in a cycle": [0, 0, 0.02, 0.14, 0.015, 0.02, 0], "Ni from the precursor alone, with no sink for its carbon": [0.0077, 0, 0, 0.022, 0.0076, 0, 0], "Ni from the precursor alone, if its residues can form solids, and its carbon graphite, with no barrier": [0.0077, 0, 0, 0.023, 0.0079, 0.0091, 0], "still_changing_in_the_last_cycle": "100, 250 and 400 °C", "earlier_cycles_that_did_grow_where_the_last_doesn't,_if_ten_or_more": {"275 °C": 26}, "C left in broken ligands by its first dose": [13, 19, 21, 22, 19, 19, 26], "at_400_°C_where_the_cycles_give_no_growth": {"left_on_each_nm2": {"Si*": 13, "cyclo[CCCHCHCH]*": 3.9}, "most_limiting_step": "The face is still slowly filling with C, of which the doses remove less than they bring."}}, "r²SCAN+rVV10": {"outcomes": {"50 to 75 °C": "no growth of NiSi", "100 to 150 °C": "no growth of NiSi, with solid C favoured", "175 °C": "no growth of NiSi, with solid SiC favoured", "200 to 500 °C": "no growth of NiSi, with solid C favoured", "525 °C": "no growth of NiSi, with solid SiC favoured", "550 to 650 °C": "no growth of NiSi, with solid C favoured"}, "°C": [100, 150, 200, 250, 300, 350, 400], "Ni in a cycle": [0.0076, 0, 0.015, 0.072, 0.02, 0, 0], "Si in a cycle": [0, 0, 0.03, 0.14, 0.039, 0, 0], "Ni from the precursor alone, with no sink for its carbon": [0, 0, 0, 0.029, 0, 0, 0], "Ni from the precursor alone, if its residues can form solids, and its carbon graphite, with no barrier": [0, 0, 0, 0.029, 0, 0, 0], "still_changing_in_the_last_cycle": "50, 125 and 250 °C", "earlier_cycles_that_did_grow_where_the_last_doesn't,_if_ten_or_more": {"150 °C": 10, "275 °C": 21}, "C left in broken ligands by its first dose": [13, 13, 20, 21, 19, 22, 27], "at_400_°C_where_the_cycles_give_no_growth": {"left_on_each_nm2": {"Si*": 13, "cyclo[CCCHCHCH]*": 3.9}, "most_limiting_step": "Ni(CH2CHCH2)(Cp)* → Ni(cyclo[CCHCHCHCH])(CH2CHCH2)* + H*, in the dose and purge of Ni(CH2CHCH2)Cp. Made ten times faster both ways, it raises the growth a few cycles later from 5.1e-08 to 1.6e-07, the most of 29 tried that pile up no residue. Over the last 20 of 200 more cycles the mean growth is 7.9e-08 with that haste, and 1.3e-08 without."}}, "optB88-vdW": {"outcomes": {"50 °C": "no growth of NiSi", "75 °C": "no growth of NiSi, with solid SiC favoured", "100 to 425 °C": "no growth of NiSi, with solid C favoured", "450 to 475 °C": "no growth of NiSi, with solid SiC favoured", "500 to 650 °C": "no growth of NiSi, with solid C favoured"}, "°C": [100, 150, 200, 250, 300, 350, 400], "Ni in a cycle": [0.0096, 0, 0.011, 0.067, 0.021, 0, 0], "Si in a cycle": [0, 0, 0.022, 0.13, 0.042, 0, 0], "Ni from the precursor alone, with no sink for its carbon": [0, 0, 0, 0.0076, 0.01, 0, 0], "Ni from the precursor alone, if its residues can form solids, and its carbon graphite, with no barrier": [0, 0, 0, 0.0074, 0, 0, 0], "still_changing_in_the_last_cycle": "275 and 350 °C", "earlier_cycles_that_did_grow_where_the_last_doesn't,_if_ten_or_more": {"75 °C": 10, "125 °C": 10, "275 °C": 35, "300 °C": 20}, "C left in broken ligands by its first dose": [13, 16, 21, 21, 20, 18, 25], "at_400_°C_where_the_cycles_give_no_growth": {"left_on_each_nm2": {"Si*": 13, "cyclo[CCCHCHCH]*": 3.9}, "most_limiting_step": "The face is still slowly filling with C, of which the doses remove less than they bring."}}, "RPBE": {"outcomes": {"50 to 100 °C": "no growth of NiSi", "125 °C": "no growth of NiSi, with solid SiC favoured", "150 to 650 °C": "no growth of NiSi, with solid C favoured"}, "°C": [100, 150, 200, 250, 300, 350, 400], "Ni in a cycle": [0, 0, 0, 0, 0.07, 0, 0], "Si in a cycle": [0.0062, 0.021, 0, 0, 0.14, 0, 0], "Ni from the precursor alone, with no sink for its carbon": [0, 0.023, 0, 0, 0.018, 0, 0], "Ni from the precursor alone, if its residues can form solids, and its carbon graphite, with no barrier": [0, 0.023, 0, 0, 0.023, 0.0068, 0], "still_changing_in_the_last_cycle": "100 to 125, 325 to 350 and 650 °C", "earlier_cycles_that_did_grow_where_the_last_doesn't,_if_ten_or_more": {"150 °C": 20, "175 °C": 12, "325 °C": 60, "350 °C": 35, "375 °C": 19, "400 °C": 13}, "C left in broken ligands by its first dose": [0.0097, 0.8, 2.6, 3.2, 4.0, 3.7, 1.9], "at_400_°C_where_the_cycles_give_no_growth": {"left_on_each_nm2": {"Si*": 13, "cyclo[CCCHCHCH]*": 2.6}, "most_limiting_step": "The face is still slowly filling with C, of which the doses remove less than they bring."}}, "rev-vdW-DF2, if every adsorbate crowds every other": {"50 to 75 °C": "no growth of NiSi", "100 °C": "no growth of NiSi, with solid SiC favoured", "125 °C": "no growth of NiSi, with solid C favoured", "150 to 200 °C": "no growth of NiSi, with solid SiC favoured", "225 to 300 °C": "no growth of NiSi, with solid C favoured", "325 °C": "no growth of NiSi", "350 to 650 °C": "no growth of NiSi, with solid C favoured"}}, "one_simulated_cycle": {"about": "Cycle 100 of rev-vdW-DF2's simulation at 400 °C, on each nm². Only the largest amounts are given.", "doses": [{"dose": "Ni(CH2CHCH2)Cp", "gases_given_off_less_taken_up": {}, "left_after_its_purge": {"Si*": 13, "cyclo[CCCHCHCH]*": 3.9}, "change_in_solids": {}}, {"dose": "Si3H8", "gases_given_off_less_taken_up": {}, "left_after_its_purge": {"Si*": 13, "cyclo[CCCHCHCH]*": 3.9}, "change_in_solids": {}}]}, "simulated_window_up_to_400_°C": {"rev-vdW-DF2": "none", "r²SCAN+rVV10": "none", "optB88-vdW": "none", "RPBE": "none", "agreement": "No functional has one.", "rev-vdW-DF2, if every adsorbate crowds every other": "none"}}